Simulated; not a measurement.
{"formula": "Ba2Y2Ge4O13", "space_group": "C2/c", "property": "electric field gradients and quadrupole couplings", "method": {"name": "r²SCAN", "program": "dft", "known_error": "In our tests on 74 crystals, 83 quadrupole couplings of various elements lay typically 10% from the measured ones, and within 25% four times in five, though small ones can be far off."}, "notes": ["The gradients are for atoms at rest. Vzz is the tensor's principal value of largest size. A coupling is the size of eQVzz/h, for the isotope's tabulated quadrupole moment Q (Stone, IAEA, INDC(NDS)-0833, 2021). A site's number counts its element's sites in the structure's order.", "The remaining notes are on the crystal's structure and ground state.", "The gap in r²SCAN is typically 20 to 30% too narrow, by our tests."], "caution": "Some of these results are doubtful; see the notes after them.", "values": {"sites": {"Ba": {"Vzz_1e21_V_per_m2": 11.7, "asymmetry": 0.91, "isotope": "137Ba", "quadrupole_coupling_size_MHz": 66.9, "highest_NQR_line_MHz": 37.8}, "Y": {"Vzz_1e21_V_per_m2": -3.81, "asymmetry": 0.81}, "Ge1": {"Vzz_1e21_V_per_m2": -11.6, "asymmetry": 0.55, "isotope": "73Ge", "quadrupole_coupling_size_MHz": 54.8, "highest_NQR_line_MHz": 8.91}, "Ge2": {"Vzz_1e21_V_per_m2": 9.43, "asymmetry": 0.66, "isotope": "73Ge", "quadrupole_coupling_size_MHz": 44.7, "highest_NQR_line_MHz": 7.18}, "O1": {"Vzz_1e21_V_per_m2": 9.78, "asymmetry": 0.46, "Vzz_axis": "at 21° to its shortest bond (to Ge)", "isotope": "17O", "quadrupole_coupling_size_MHz": 6.05, "highest_NQR_line_MHz": 1.75}, "O2": {"Vzz_1e21_V_per_m2": -8.91, "asymmetry": 0.9, "Vzz_axis": "at 89° to its shortest bond (to Ge)", "isotope": "17O", "quadrupole_coupling_size_MHz": 5.51, "highest_NQR_line_MHz": 1.48}, "O3": {"Vzz_1e21_V_per_m2": 9.12, "asymmetry": 0.14, "Vzz_axis": "towards a neighbouring Ge", "isotope": "17O", "quadrupole_coupling_size_MHz": 5.65, "highest_NQR_line_MHz": 1.69}, "O4": {"Vzz_1e21_V_per_m2": 9.78, "asymmetry": 0.07, "Vzz_axis": "along b (towards a neighbouring Ge)", "isotope": "17O", "quadrupole_coupling_size_MHz": 6.05, "highest_NQR_line_MHz": 1.81}, "O5": {"Vzz_1e21_V_per_m2": 10.1, "asymmetry": 0.22, "Vzz_axis": "towards a neighbouring Ge", "isotope": "17O", "quadrupole_coupling_size_MHz": 6.22, "highest_NQR_line_MHz": 1.85}, "O6": {"Vzz_1e21_V_per_m2": 9.24, "asymmetry": 0.21, "Vzz_axis": "towards a neighbouring Ge", "isotope": "17O", "quadrupole_coupling_size_MHz": 5.72, "highest_NQR_line_MHz": 1.7}, "O7": {"Vzz_1e21_V_per_m2": 8.94, "asymmetry": 0.22, "Vzz_axis": "towards a neighbouring Ge", "isotope": "17O", "quadrupole_coupling_size_MHz": 5.54, "highest_NQR_line_MHz": 1.64}}}, "structure": {"cell": {"a": 12.972, "b": 5.357, "c": 17.991, "beta": 105.04}, "sites": [["Ba", "8f", 0.1566, 0.0043, 0.3327], ["Y", "8f", 0.1127, 0.0099, 0.0858], ["Ge", "8f", 0.0656, 0.4572, 0.6822], ["Ge", "8f", 0.1226, 0.4688, 0.4638], ["O", "4e", 0, 0.6643, 0.25], ["O", "8f", 0.0203, 0.3313, 0.9045], ["O", "8f", 0.0673, 0.1696, 0.4677], ["O", "8f", 0.0749, 0.2236, 0.1876], ["O", "8f", 0.1623, 0.3902, 0.0531], ["O", "8f", 0.1738, 0.2607, 0.6932], ["O", "8f", 0.213, 0.4435, 0.4075]], "relaxed_in": "r²SCAN", "starting_structure": "a guess, made by putting other elements into another crystal's structure, and relaxing or resizing it with learned potentials"}, "ground_state": {"method": "r²SCAN", "program": "dft", "energy_above_hull_meV_per_atom": 0, "magnetic_order": "none"}, "notes_on_the_results": {"notes": ["By Löwdin's projections, O1's p orbital along the axis of Vzz holds 1.53 electrons, and the two across it 1.77 each on average; O4's p orbital along the axis of Vzz holds 1.52 electrons, and the two across it 1.76 each on average; O5's p orbital along the axis of Vzz holds 1.52 electrons, and the two across it 1.77 each on average. These counts move charge from anions to cations, so they compare only between sites with like neighbours, and to about 0.03 electron. In our tests such counts followed large changes of a gradient, but not always those of about 10%.", "Where the asymmetry is near 1, Vzz's sign and axis say little."]}, "run_times": {"this_property": ["r²SCAN single point with electric field gradients (42 atoms, 80 k-points): 20 s on 16 vCPUs (AMD EPYC).", "r²SCAN single point (42 atoms, 80 k-points): 40 s on 16 vCPUs (AMD EPYC).", "Together these used 16 vCPU-minutes."]}}